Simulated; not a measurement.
{"formula": "La2O3", "space_group": "P-3m1", "property": "a dopant's or impurity's charge states, levels and formation energy", "of": {"defect": "Gd on La's site"}, "series": ["Guests on La's site in La2O3 (P-3m1)", "Gd on La's site in different crystals"], "results": {"r²SCAN": {"method": {"name": "r²SCAN supercell at one k-point, searched from several starting structures in PBEsol, corrected for its size, and set against HSE06's band edges, with the energies of the states that are stable or nearly so from a larger supercell of 120 atoms, with the 4f electrons of Gd held in the core, as many as Gd³⁺ has", "program": "VASP 6.6.1 for the supercells and the alignment of the band edges, and our DFT code for the host's permittivities, gap in HSE06 and competing phases, with our own scripts for the search, the relaxations and the size correction", "known_error": "As it's run here, against 16 measured levels of s and p elements on a site (12 in Si or Ge), this method was 0.09 eV off on average, or 7% of the gap (34% at worst), where guessing mid-gap is 31% off. That passed our mark. It gave no value for 2 more. The tests of the method as it's run here weren't blind: the calculation, and our rules for which values count, were refined after results on those cases had been seen, though nothing was fitted to them. Any level at which the 4f shell of Gd gains or loses an electron is missing, and so is any charge that needs one. Formation energies were checked only for 8 interstitial 3d metals in Si, and were 0.43 eV (16%) from measured ones on average, and mostly too low.", "formation_energies": "They are VASP's, all raised by 0.12 eV, which is our DFT code's difference from it on single points at a charge of 0, each with its own elements. That is because VASP's PAW files here are lighter."}, "values": {"host_band_gap_in_HSE06_eV": 5.28, "stable_charges": [2, 0, -1], "further_charges_may_be_stable": true, "transition_levels": [{"charges": "+2/0", "above_valence_band_eV": 0.78, "below_conduction_band_eV": 4.51}, {"charges": "0/-1", "above_valence_band_eV": null, "below_conduction_band_eV": null}], "formation_energy_with_fermi_level_at_valence_band_top_eV": {"+2": -1.35, "0": 0.2, "-1": null}, "formation_energy_with_fermi_level_in_mid_gap_eV": 0.2, "growth_for_these_energies": {"favours_the_defect": "most", "chemical_potentials_from_elements_at_0_K_eV": {"Gd": -0.19, "La": 0.0}, "in_equilibrium_with": ["solid Gd₂O₃ from the Materials Project"]}, "unpaired_electrons_outside_4f_shells": {"+2": 0, "0": 0, "-1": 1}}, "bader_charges": {"method": "Bader's partition of r²SCAN's density in our DFT code, on VASP's structures and spins, in units of e. They are usually much smaller than formal charges.", "doubt": "For this defect, or for many in silicon, our DFT code warned of the partition, or left some electrons in basins without a nucleus. So all these charges may be far off.", "by_the_cell's_charge": {"+2": {"guest": 2.15, "atom_that_it_replaces": 2.09, "nearest_neighbours": [{"element": "O", "count": 6, "mean_charge": -1.18, "in_the_perfect_crystal": -1.39}]}, "0": {"guest": 2.15, "atom_that_it_replaces": 2.09, "nearest_neighbours": [{"element": "O", "count": 7, "mean_charge": -1.41, "in_the_perfect_crystal": -1.4}]}, "−1": {"guest": 2.14, "atom_that_it_replaces": 2.09, "nearest_neighbours": [{"element": "O", "count": 6, "mean_charge": -1.41, "in_the_perfect_crystal": -1.39}]}}}, "second_code": {"method": "Our DFT code repeated the stable states in r²SCAN as single points on VASP's structures and spins, with its own PAW files and its own energies of the elements. It then searched each for a lower electronic state, with the spin free and the atoms held. The structures, the band edges, any change in a larger supercell and any hydrogen-like estimate are taken from the first calculation, so those aren't checked.", "levels_above_valence_band": {"(+2/0)": {"VASP_eV": 0.78, "dft_eV": 0.78, "difference_as_percent_of_the_gap": 0.0}}, "formation_energy_from_the_elements_in_mid_gap": {"VASP_eV": -0.12, "dft_eV": 0.01, "difference_as_percent": 107.7}, "search_by_charge": {"+2": "It found no state more than 0.05 eV lower.", "0": "It found no state more than 0.05 eV lower.", "−1": "It found no state more than 0.05 eV lower."}}}, "HSE06": {"method": {"name": "HSE06 supercell at one k-point, with the atoms relaxed from where r²SCAN left them after a search in PBEsol, and corrected for its size, with r²SCAN's changes of energy in a larger supercell of 120 atoms, with the 4f electrons of Gd held in the core, as many as Gd³⁺ has", "program": "Our DFT code, after the semilocal runs in VASP 6.6.1, with our own scripts for the search, the relaxations and the size correction", "known_error": "As it's run here, against 18 measured levels of s and p elements on a site (13 in Si or Ge), this method was 0.08 eV off on average, or 9% of the gap (36% at worst), and mostly too high, where guessing mid-gap is 32% off. That passed our mark. The tests of the method as it's run here weren't blind: the calculation, and our rules for which values count, were refined after results on those cases had been seen, though nothing was fitted to them. Any level at which the 4f shell of Gd gains or loses an electron is missing, and so is any charge that needs one."}, "values": {"host_band_gap_eV": 5.23, "stable_charges": [2, 0, -1], "further_charges_may_be_stable": true, "transition_levels": [{"charges": "+2/0", "above_valence_band_eV": 0.91, "below_conduction_band_eV": 4.33}, {"charges": "0/-1", "above_valence_band_eV": 4.96, "below_conduction_band_eV": 0.27}], "capture_of_a_carrier": {"charge_before": -1, "captures": "hole", "zero_phonon_line_eV": 4.96, "relaxation_energy_eV": 0.88, "mean_phonon_energy_meV": 52, "huang_rhys_factor": 17.1, "classical_barrier_to_nonradiative_capture_eV": 4.71, "emission_peak_if_radiative_eV": 4.08, "emission_width_at_300_K_eV": 0.58}}}, "DD-RSH-CAM": {"method": {"name": "DD-RSH-CAM supercell at one k-point, with the atoms relaxed from where r²SCAN left them after a search in PBEsol, and corrected for its size, with r²SCAN's changes of energy in a larger supercell of 120 atoms, with the 4f electrons of Gd held in the core, as many as Gd³⁺ has", "program": "Our DFT code, after the semilocal runs in VASP 6.6.1, with our own scripts for the search, the relaxations and the size correction", "known_error": "As it's run here, against 16 measured levels of s and p elements on a site (13 in Si or Ge), this method was 0.10 eV off on average, or 10% of the gap (42% at worst), and mostly too high, where guessing mid-gap is 31% off. That passed our mark. It gave no value for 2 more. The tests of the method as it's run here weren't blind: the calculation, and our rules for which values count, were refined after results on those cases had been seen, though nothing was fitted to them. Any level at which the 4f shell of Gd gains or loses an electron is missing, and so is any charge that needs one."}, "values": {"host_band_gap_eV": 6.23, "stable_charges": [2, 0, -1], "further_charges_may_be_stable": true, "transition_levels": [{"charges": "+2/0", "above_valence_band_eV": 1.69, "below_conduction_band_eV": 4.54}, {"charges": "0/-1", "above_valence_band_eV": 5.66, "below_conduction_band_eV": 0.57}]}}}, "formation_energy_from_the_elements_in_mid_gap": {"about": "The guest comes from its element at 0 K, and any atom that it replaces returns to its own, so no compound limits their chemical potentials. The Fermi level is in the middle of HSE06's gap, and each method has its own lowest charge there. The elements have r²SCAN's structures and magnetic orders in each method, but for weak moments and moves worth under 0.05 eV, and any change that r²SCAN found in a larger supercell is added in each. Unless it's noted otherwise, the r²SCAN and rev-vdW-DF2 values are VASP's, shifted by our DFT code's difference from it on single points in r²SCAN. The HSE06 value comes from the same code and supercells as its levels, with no dispersion forces. The rev-vdW-DF2 value comes from single points in VASP on r²SCAN's structures and spins, at each charge within 0.5 eV of the lowest in r²SCAN. HSE06's and rev-vdW-DF2's formation energies haven't been checked against measurements. HSE06's value rests on elemental La, and a hybrid is poorly suited to a metal with partly filled d bands. The 4f electrons of Gd are held in the core, in the metal too, which may move all these values alike by some tenths of an eV.", "r²SCAN": {"program": "VASP, shifted towards our DFT code", "charge": 0, "energy_eV": 0.01}, "HSE06": {"program": "our DFT code", "charge": 0, "energy_eV": 0.07, "by_charge_with_fermi_level_at_valence_band_top_eV": {"+2": -1.75, "0": 0.07, "−1": 5.03}}, "rev-vdW-DF2": {"program": "VASP, shifted towards our DFT code", "charge": 0, "energy_eV": 0.07}, "agreement": {"on_the_sign": "too near zero to tell", "spread_eV": 0.06}}, "explaining_quantities": {"about": "These are for the first supercell, and the charges that came out stable, except those whose energy is only an estimate. Each functional relaxes from the last one's structure, and stops once it's predicted to gain under 8 meV more (16 in r²SCAN, after its first step), so distances may be a few hundredths of an Å off its own minimum, or still the last one's. One k-point can split bonds that should be equal, by as much as 6% for a soft centre in a narrow gap, and so a splitting of that size doesn't show a real distortion. A guest's move off its site may be false too. Orbitals are Kohn–Sham ones at the supercell's one k-point, which misses the band edges, and count from that functional's own valence-band top with no correction for the cell's charge, so they aren't transition levels. The nearest atoms needn't all be bonded.", "host_band_edges_on_r²SCAN's_structure_with_the_mean_potentials_aligned": {"r²SCAN": {"valence_band_top_eV": 0.0, "conduction_band_bottom_eV": 4.24}, "HSE06": {"valence_band_top_eV": -0.69, "conduction_band_bottom_eV": 4.59}}, "host_static_permittivity_in_r²SCAN_principal_values": [26.0, 26.0, 26.7], "r²SCAN": {"moments_and_shares": "within VASP's atomic spheres", "nearest_atoms_of_the_replaced_atom_Å": {"O": [2.36, 2.36, 2.36, 2.45, 2.73, 2.73, 2.73]}, "by_charge": {"+2": {"nearest_atoms_Å": {"O": [2.21, 2.22, 2.28, 2.3, 2.41, 2.43, 2.99]}, "guest_off_its_site_Å": 0.32, "largest_move_of_a_host_atom_Å": 0.86, "the_cell's_moment_μB": 0, "highest_filled_orbital": {"eV": -0.02, "percent_on_the_guest": 0}, "lowest_empty_orbital": {"eV": 3.38, "percent_on_the_guest": 0}}, "0": {"no_atom_moved_in_this_functional": true, "nearest_atoms_Å": {"O": [2.27, 2.27, 2.27, 2.33, 2.71, 2.71, 2.73]}, "guest_off_its_site_Å": 0.08, "largest_move_of_a_host_atom_Å": 0.08, "the_cell's_moment_μB": 0, "highest_filled_orbital": {"eV": -0.04, "percent_on_the_guest": 0}, "lowest_empty_orbital": {"eV": 4.37, "percent_on_the_guest": 2}}, "-1": {"is_settled": false, "nearest_atoms_Å": {"O": [2.25, 2.27, 2.33, 2.64, 2.69, 2.77]}, "guest_off_its_site_Å": 0.08, "largest_move_of_a_host_atom_Å": 0.17, "the_cell's_moment_μB": 1, "moment_on_the_guest_μB": 0.01, "highest_filled_orbital": {"eV": 3.65, "percent_on_the_guest": 2}, "lowest_empty_orbital": {"eV": 4.31, "percent_on_the_guest": 2}}}}, "HSE06": {"moments_and_shares": "Hirshfeld's and Voronoi's, in our DFT code", "nearest_atoms_of_the_replaced_atom_Å": {"O": [2.36, 2.36, 2.36, 2.44, 2.73, 2.73, 2.73]}, "by_charge": {"+2": {"nearest_atoms_Å": {"O": [2.29, 2.3, 2.43, 2.44, 3.0]}, "guest_off_its_site_Å": 0.31, "largest_move_of_a_host_atom_Å": 0.89, "the_cell's_moment_μB": 0, "highest_filled_orbital": {"eV": -0.03, "percent_on_the_guest": 0}, "lowest_empty_orbital": {"eV": 4.86, "percent_on_the_guest": 1}}, "0": {"nearest_atoms_Å": {"O": [2.28, 2.28, 2.28, 2.34, 2.71, 2.71, 2.73]}, "guest_off_its_site_Å": 0.06, "largest_move_of_a_host_atom_Å": 0.07, "the_cell's_moment_μB": 0, "highest_filled_orbital": {"eV": -0.06, "percent_on_the_guest": 0}, "lowest_empty_orbital": {"eV": 5.42, "percent_on_the_guest": 1}}, "-1": {"nearest_atoms_Å": {"O": [2.25, 2.27, 2.29, 2.36, 2.64, 2.7, 2.76]}, "guest_off_its_site_Å": 0.07, "largest_move_of_a_host_atom_Å": 0.15, "the_cell's_moment_μB": 1, "moment_on_the_guest_μB": 0.01, "highest_filled_orbital": {"eV": 4.17, "percent_on_the_guest": 0}, "lowest_empty_orbital": {"eV": 5.36, "percent_on_the_guest": 1}}, "-2": {"is_settled": false, "nearest_atoms_Å": {"O": [2.27, 2.29, 2.36, 2.63, 2.71, 2.72]}, "guest_off_its_site_Å": 0.09, "largest_move_of_a_host_atom_Å": 0.21, "the_cell's_moment_μB": 0, "highest_filled_orbital": {"eV": 4.3, "percent_on_the_guest": 0}, "lowest_empty_orbital": {"eV": 5.49, "percent_on_the_guest": 1}}}}, "DD-RSH-CAM": {"moments_and_shares": "Hirshfeld's and Voronoi's, in our DFT code", "nearest_atoms_of_the_replaced_atom_Å": {"O": [2.36, 2.36, 2.36, 2.44, 2.73, 2.73, 2.73]}, "by_charge": {"+2": {"nearest_atoms_Å": {"O": [2.29, 2.31, 2.42, 2.43, 3.02]}, "guest_off_its_site_Å": 0.31, "largest_move_of_a_host_atom_Å": 0.89, "the_cell's_moment_μB": 0, "highest_filled_orbital": {"eV": -0.04, "percent_on_the_guest": 0}, "lowest_empty_orbital": {"eV": 6.14, "percent_on_the_guest": 1}}, "0": {"nearest_atoms_Å": {"O": [2.29, 2.29, 2.29, 2.34, 2.71, 2.71, 2.73]}, "guest_off_its_site_Å": 0.06, "largest_move_of_a_host_atom_Å": 0.07, "the_cell's_moment_μB": 0, "highest_filled_orbital": {"eV": -0.07, "percent_on_the_guest": 0}, "lowest_empty_orbital": {"eV": 6.46, "percent_on_the_guest": 1}}, "-1": {"nearest_atoms_Å": {"O": [2.26, 2.28, 2.29, 2.36, 2.64, 2.7, 2.76]}, "guest_off_its_site_Å": 0.07, "largest_move_of_a_host_atom_Å": 0.15, "the_cell's_moment_μB": 1, "moment_on_the_guest_μB": 0.01, "highest_filled_orbital": {"eV": 4.53, "percent_on_the_guest": 0}, "lowest_empty_orbital": {"eV": 6.38, "percent_on_the_guest": 1}}, "-2": {"is_settled": false, "nearest_atoms_Å": {"O": [2.28, 2.29, 2.36, 2.62, 2.7, 2.71]}, "guest_off_its_site_Å": 0.09, "largest_move_of_a_host_atom_Å": 0.21, "the_cell's_moment_μB": 0, "highest_filled_orbital": {"eV": 4.65, "percent_on_the_guest": 0}, "lowest_empty_orbital": {"eV": 6.55, "percent_on_the_guest": 1}}}}}, "structure": {"host": {"relaxed_in": "r²SCAN", "relaxed_by": "our DFT code", "cell": {"a": 3.935, "c": 6.127}, "sites": [["La", "2d", "1/3", "2/3", 0.2462], ["O", "1a", 0, 0, 0], ["O", "2d", "1/3", "2/3", 0.6461]], "starting_structure": "a calculated one from the Materials Project"}, "defect_in_r²SCAN": {"supercell_vectors_Å": [[7.871, 0.0, -6.127], [-3.935, 6.816, -6.127], [3.935, 6.816, 6.127]], "the_16_nearest_atoms_from_the_guest_by_charge_Å": {"+2": [["O", 1.69, -1.3, 0.57], ["O", -0.18, 2.12, 0.6], ["O", -0.29, -0.18, 2.25], ["O", -1.81, -1.4, -0.14], ["O", -0.81, -1.98, -1.12], ["O", 1.7, 0.85, -1.51], ["O", -2.24, 1.12, -1.64], ["La", -0.25, 2.1, 3.04], ["La", -0.28, 2.09, -3.05], ["La", 1.66, -1.34, 3.04], ["La", 1.77, 3.27, -0.03], ["La", 3.71, -0.21, -0.03], ["O", -0.22, -0.21, -3.73], ["La", 1.86, -1.18, -3.15], ["La", -2.18, 3.22, -0.07], ["La", 1.74, -3.6, -0.04]], "0": [["O", -1.91, -1.09, 0.56], ["O", 1.9, -1.1, 0.56], ["O", 0.01, 2.2, 0.56], ["O", 0.0, 0.0, 2.33], ["O", -1.89, 1.11, -1.6], ["O", -0.02, -2.2, -1.59], ["O", 1.92, 1.09, -1.6], ["La", -1.96, -1.12, 3.02], ["La", 1.95, -1.14, 3.02], ["La", 0.01, 2.26, 3.02], ["O", 0.0, 0.0, -3.81], ["La", -1.94, -1.12, -3.09], ["La", 1.95, -1.11, -3.09], ["La", 0.0, 2.24, -3.09], ["La", -1.97, -3.37, -0.08], ["La", -1.94, 3.39, -0.08]], "-1, not settled": [["O", 0.04, 2.16, 0.55], ["O", -1.9, -1.06, 0.57], ["O", 1.91, -1.06, 0.6], ["O", 0.0, 0.05, 2.33], ["O", 0.03, -2.14, -1.54], ["O", -1.86, 1.14, -1.57], ["O", 1.95, 1.11, -1.62], ["La", -1.95, -1.06, 3.03], ["La", 1.95, -1.07, 3.06], ["La", 1.95, -1.07, -3.08], ["O", 0.02, 0.05, -3.8], ["La", 0.0, 2.28, -3.05], ["La", 0.04, 2.35, 3.0], ["La", -1.96, -1.09, -3.11], ["La", -1.96, -3.34, -0.08], ["La", 1.97, -3.34, -0.05]]}}}, "notes": {"on all the methods": ["Charges from +2 to −2 were calculated, in a supercell of 60 atoms whose images lie 10.0 Å apart. There, at one mean-value k-point, away from Γ, VASP relaxed 81 defect structures with PBEsol, and then, with r²SCAN, the best at each charge that the defect held. A relaxation stops, often at its first step in the second functional, once it is predicted to gain under 4 meV more in the first or 8 meV in the second (16 after its first step), and that gain is counted. One that runs out of steps may have up to 50 meV left. The size correction (after Kumagai and Oba) uses a static permittivity of 26 to 27 by axis. Of the structures in PBEsol, 52 began from random distortions, at charges of +2, +1, 0, −1 and −2, and 29 of these came to no usable end. Where PBEsol left other forms near the best there, the lowest few were relaxed in r²SCAN too. Last, six in PBEsol began from the best structure of a nearby charge. That stage, with its finds carried to nearby charges, lowered the first supercell's own state by 0.11 eV at −1.", "An electron that might trap itself beside it wasn't sought.", "This Gd has no valence electron left to give once the defect's charge is 0, so at +2 the further holes are on the host's atoms.", "Only the nearest neighbours are listed, so longer bonds may be left out.", "Every value leaves out spin–orbit coupling, which in r²SCAN hardly changes the host's gap.", "The host was relaxed with its symmetry kept. On a coarser k-mesh that both codes took, VASP's gap with the supercell's PAW files differs from our DFT code's in HSE06 by +0.012 eV (+0.2%), and in DD-RSH-CAM by +0.013 eV (+0.2%).", "DD-RSH-CAM's share of exact exchange comes from the electronic permittivity in r²SCAN, and wasn't made self-consistent. Fitted to the screening in the random-phase approximation on r²SCAN's bands, its inverse range is 1.44 Å⁻¹.", "The search can still miss a lower structure. In 91 settled defects of a random sample, twelve further random starting structures at each charge that they held lowered the least energy at some Fermi level by over 0.1 eV in 11, in r²SCAN's first supercell. The median of those falls was 0.4 eV (17% of the gap), and the largest 1.9 eV. Counting unstable charges too, 27 of 424 states fell by over 0.1 eV. This record's values include no such further random structures.", "At a charge of −1, the stage with random starts replaced the search's earlier state, for a gain of under 0.5 eV. That earlier state didn't go on to any larger supercell or hybrid, where it could be the lower. ", "To scale any error here, 0.1 eV is 1.9% of this crystal's gap in HSE06. The tests and other runs of ours that the methods' notes cite mostly used earlier builds of the programs."], "on r²SCAN": ["Aligned by the mean electrostatic potential, HSE06's valence-band top lies 0.69 eV below r²SCAN's, and its conduction-band bottom 0.35 eV above r²SCAN's, whose gap is 4.24 eV with the supercell's settings. Unless it is said below, a deep level stays put while those edges move, so its depth changes by that edge's shift.", "With r²SCAN, VASP also relaxed the states that are stable or nearly so in a larger supercell, of 120 atoms whose images lie 13.6 Å apart, and corrected them likewise. That changed their energies by −0.12 eV at +2, +0.01 eV at +1 with the hole trapped, −0.01 eV at 0 and −0.02 eV at −1. One more state was run in that cell, but at a charge of +1, a carrier that was held in the first cell didn't stay localised there by our test, which can be too strict, so its energy is less sure. The results include those changes, while the structures and the relaxation that follows a capture are the first cell's. Any other charge takes the change of the nearest one that was repeated without a trapped carrier. Counting from the valence-band top, the first cell alone gave (+2/0) at 0.72 eV; (0/−1) at 4.91 eV. Not all of that is settled.", "The level (+2/0) takes more than one electron at once (negative U), and there the charge +1 lies 0.19 eV higher with its hole self-trapped (and its self-interaction taken out). It isn't clear whether one of its orbitals shifts with a band edge from r²SCAN to HSE06, which leaves its acceptor level (between 4.89 and 5.25 eV above the valence-band top) unsettled.", "At a charge of 0, it has 7 O at 2.27 to 2.73 Å, where La had 7 O at 2.37 to 2.73 Å. At a charge of +2, it has 6 O at 2.21 to 2.43 Å, where La had 7 O at 2.37 to 2.73 Å (of which 1 O is now 2.99 Å away), and lies 0.3 Å off the site, and 2 O atoms have moved 0.8 to 0.9 Å off their sites, and two O have formed a bond of 1.52 Å.", "The following capture's numbers are only for information, and aren't settled, since one of its two states is never stable. At a charge of +1 the defect can capture an electron from the conduction-band bottom, which frees 4.69 eV. The atoms then move, by 3.4 amu^½ Å in mass-weighted distance, and give 0.93 eV to phonons, so the emission peaks at 3.77 eV. Of that relaxation, 0.35 eV is the correction for the cell's size, mostly for the ions' polarisation beyond it. The motion and its forces are only those within the cell. By the forces that set off that motion, the phonons' mean energy is 40 meV, and so the Huang–Rhys factor is 23. That makes the band 0.46 eV wide at half its height in the cold, and 0.56 eV at 300 K. The two states' parabolas cross 3.8 eV up, which is the classical barrier to capture without light. Any error in HSE06's gap passes into these energies. This capture is at the level (+1/0), 0.59 eV above the valence-band top and 4.69 eV below the conduction-band bottom. That isn't among the levels above, since the state at a charge of +1 misses being stable by 0.19 eV where it comes nearest. In that state the hole traps itself. 73% of its orbital is on one O, with 6% on another O nearby. The first O's 5 bonds to La, of 2.66 to 2.81 Å, lengthen by between 0.05 and 0.15 Å, and its bond to Gd, of 2.71 Å, lengthens by 0.03 Å.", "The 4f electrons of Gd are held in the core, so any band edge, level or trapping that they would bring is left out. Much of the conduction-band bottom lies on La, whose 4f levels r²SCAN misplaces, so the defect's levels are less sure than usual.", "These numbers aren't settled, and are only for information. With the Fermi level at the valence-band top, the formation energy came out at 5.09 eV at a charge of −1 and 10.80 eV at −2. Counted from the valence-band top, the runs put the level (0/−1) at 4.89 eV.", "With the Fermi level at the valence-band top, the formation energy is −0.39 eV at a charge of +1. By these runs that charge is never stable.", "O₂ is taken as no richer than at 1000 K and 1 bar, and all else is at 0 K. With the Fermi level less than 0.68 eV above the valence-band top its energy is below zero, so it would form until it had pushed the Fermi level back.", "By this method, but for the move of the valence-band top to HSE06's, the last hole at a charge of +2 is bound hardly more deeply, if at all, than one that traps itself in the perfect crystal, which gains 0.55 eV with its self-interaction avoided. So it may belong or pass to the host, and that charge may not be stable. HSE06 often makes so wide a gap too narrow, by a few tenths of an eV or, in the widest, by over 2 eV, so levels may lie further from one edge or both than is given, and one just inside the true gap may be missed. The edges' error also passes into the formation energies of charged states, and of those with a shallow or localised carrier.", "At a charge of +2, some of the holes are in a bond between the host's own O atoms. In r²SCAN the lowest such bond that we found in the perfect crystal, calculated likewise, has its own level (+2/0) 0.62 eV above the valence-band top. To move two of the defect's holes into one far away would cost 0.31 eV at +2.", "The chemical potentials rest on energies at 0 K in r²SCAN, by our DFT code, of the elements, the host and any competing phases, each relaxed within its symmetry and searched for lower magnetic states in small cells. Those phases were picked from lists of known and predicted crystals by earlier calculations and learned potentials' estimates, so one may have been missed. Unmeasured cells that seem to be only the host with a little of the guest weren't counted.", "The formation energy depends only on the difference between the two chemical potentials, and other pairs may give the same.", "In our DFT code's runs too the 4f electrons of Gd were held in the core, which can put a potential that is counted from the metal some tenths of an eV off.", "Between the charges +2 and 0 this Gd's Bader charge changes by only 0.01 e, so the carriers that make that difference probably lie mostly on the host's atoms."], "on HSE06": ["Our DFT code then relaxed the perfect cell and six of the defect's structures in HSE06, on the same lattice. The perfect cell's atoms moved by up to 0.01 Å, which gained 0.01 eV, and the defect's structures were given the same moves beforehand. The valence-band top and the gap of 5.23 eV are HSE06's by our DFT code for the crystal's own cell, whose atoms were relaxed likewise, but on a k-mesh and with its symmetry kept. That narrowed the gap by 0.05 eV.", "A charge of −2 isn't counted, since its last carriers may belong to the host, and stay near the defect only in so small a cell. But it may be a real state of the defect.", "At each structure's end our DFT code searched for a lower electronic state, with the net spin free. The atoms were held in that search, so it can miss a state that is lower only once they have moved. For the states that count it found none more than 0.03 eV lower.", "With r²SCAN, VASP also relaxed the states that are stable or nearly so in a larger supercell, of 120 atoms whose images lie 13.6 Å apart, and corrected them likewise. That changed their energies by −0.12 eV at +2, +0.01 eV at +1, −0.01 eV at 0 and −0.02 eV at −1. One more state was run in that cell, but at a charge of +1, a carrier that was held in the first cell didn't stay localised there by our test, which can be too strict, so its energy is less sure. HSE06 wasn't run in that cell, and its energies at those charges are given the same changes. Any other charge takes the change of the nearest one that was repeated without a trapped carrier. Where its own hole is spread and not trapped, that state takes the change of the one without it.", "As the Fermi level rises through the gap, the defect's charge seems to go from +2 to 0, then −1, then −2. (+2/0) lies 0.91 eV above the valence-band top and 4.33 eV below the conduction-band bottom. It takes more than one electron at once (negative U), and there the charge +1 lies 0.52 eV higher. (0/−1) lies 4.96 eV above the valence-band top and 0.27 eV below the conduction-band bottom. (−1/−2) isn't settled, and came out 5.04 eV above the valence-band top and 0.19 eV below the conduction-band bottom.", "Counting from the valence-band top, the study from r²SCAN's energies, in HSE06's gap of 5.28 eV on r²SCAN's structure, has (+2/0) at 0.78 eV; (0/−1) at 4.89 eV. Not all of that study's levels are settled.", "At a charge of 0, it has 7 O at 2.28 to 2.73 Å, where La had 7 O at 2.36 to 2.73 Å. At a charge of −1, with one unpaired electron and 71% of the atoms' spin on six La, it has 7 O at 2.25 to 2.76 Å, where La had 7 O at 2.36 to 2.73 Å.", "The defect's own relaxation in HSE06 gained 0.04 eV at +2, 0.03 eV at +1, 0.00 eV at 0, 0.01 eV at −1 and 0.03 eV at −2.", "At a charge of −1 the defect can capture a hole from the valence-band top, which frees 4.96 eV. The atoms then move, by 2.9 amu^½ Å in mass-weighted distance, and give 0.88 eV to phonons, so the emission peaks at 4.08 eV. Of that relaxation, 0.25 eV is the correction for the cell's size, mostly for the ions' polarisation beyond it. The motion and its forces are only those within the cell. By the forces that set off that motion, the phonons' mean energy is 52 meV, and so the Huang–Rhys factor is 17. That makes the band 0.50 eV wide at half its height in the cold, and 0.58 eV at 300 K. The two states' parabolas cross 4.7 eV up, which is the classical barrier to capture without light. Any error in HSE06's gap passes into these energies. Stiff modes rule the phonons' mean energy, so the Huang–Rhys factor is a lower bound. This isn't the light of a transition within Gd's own d or f shells, which wasn't calculated. This hybrid's light, as it's calculated here, wasn't checked against measurement.", "The 4f electrons of Gd are held in the core, so any band edge, level or trapping that they would bring is left out. Much of the conduction-band bottom lies on La, whose 4f levels r²SCAN misplaces, so the defect's levels are less sure than usual. That near the conduction-band bottom, and at so high a charge, (−1/−2) may not lie in the gap at all, given the error of the correction for the cell's size.", "In the study in r²SCAN, but for the move of the valence-band top to HSE06's, the last hole at a charge of +2 is bound hardly more deeply, if at all, than one that traps itself in the perfect crystal, which gains 0.55 eV with its self-interaction avoided. So it may belong or pass to the host, and that charge may not be stable. HSE06 often makes so wide a gap too narrow, by a few tenths of an eV or, in the widest, by over 2 eV, so levels may lie further from one edge or both than is given, and one just inside the true gap may be missed.", "At a charge of +2, some of the holes are in a bond between the host's own O atoms. In HSE06 the lowest such bond that we found in the perfect crystal, calculated likewise, has its own level (+2/0) 0.79 eV above the valence-band top. To move two of the defect's holes into one far away would cost 0.24 eV at +2.", "This Gd has its usual valence at a charge of 0, so at −2 the last electrons may be trapped on the host's atoms beside it."], "on DD-RSH-CAM": ["Our DFT code then relaxed the perfect cell and six of the defect's structures in DD-RSH-CAM, on the same lattice. The perfect cell's atoms moved by up to 0.01 Å, which gained 0.03 eV, and the defect's structures were given the same moves beforehand. The valence-band top and the gap of 6.23 eV are DD-RSH-CAM's by our DFT code for the crystal's own cell, whose atoms were relaxed likewise, but on a k-mesh and with its symmetry kept. That narrowed the gap by 0.07 eV. DD-RSH-CAM's share of exact exchange falls from 100% at short range to 22% at long range, which is the inverse of the crystal's electronic permittivity, and is half way between at 0.3 Å.", "A charge of −2 isn't counted, since its last carriers may belong to the host, and stay near the defect only in so small a cell. But it may be a real state of the defect.", "At each structure's end our DFT code searched for a lower electronic state, with the net spin free. The atoms were held in that search, so it can miss a state that is lower only once they have moved. For the states that count it found none more than 0.03 eV lower.", "With r²SCAN, VASP also relaxed the states that are stable or nearly so in a larger supercell, of 120 atoms whose images lie 13.6 Å apart, and corrected them likewise. That changed their energies by −0.12 eV at +2, +0.01 eV at +1, −0.01 eV at 0 and −0.02 eV at −1. One more state was run in that cell, but at a charge of +1, a carrier that was held in the first cell didn't stay localised there by our test, which can be too strict, so its energy is less sure. DD-RSH-CAM wasn't run in that cell, and its energies at those charges are given the same changes. Any other charge takes the change of the nearest one that was repeated without a trapped carrier. Where its own hole is spread and not trapped, that state takes the change of the one without it.", "As the Fermi level rises through the gap, the defect's charge seems to go from +2 to 0, then −1, then −2. (+2/0) lies 1.69 eV above the valence-band top and 4.54 eV below the conduction-band bottom. It takes more than one electron at once (negative U), and there the charge +1 lies 0.31 eV higher. (0/−1) lies 5.66 eV above the valence-band top and 0.57 eV below the conduction-band bottom. (−1/−2) isn't settled, and came out 5.74 eV above the valence-band top and 0.49 eV below the conduction-band bottom.", "Counting from the valence-band top, the study from r²SCAN's energies, in HSE06's gap of 5.3 eV, has (+2/0) at 0.78 eV; (0/−1) at 4.89 eV. That puts (+2/0) 4.51 eV and (0/−1) 0.39 eV below HSE06's conduction-band bottom. Not all of that study's levels are settled.", "At a charge of 0, it has 7 O at 2.29 to 2.73 Å, where La had 7 O at 2.36 to 2.73 Å. At a charge of −1, with one unpaired electron and 69% of the atoms' spin on six La, it has 7 O at 2.26 to 2.76 Å, where La had 7 O at 2.36 to 2.73 Å.", "The defect's own relaxation in DD-RSH-CAM gained 0.08 eV at +2, 0.05 eV at +1, 0.01 eV at 0, 0.02 eV at −1 and 0.05 eV at −2.", "The following capture's numbers are only for information, and aren't settled, since one of its two states isn't counted as stable. At a charge of +2 the defect can capture an electron from the conduction-band bottom, which frees 4.23 eV. The atoms then move, by 8.0 amu^½ Å in mass-weighted distance, and give 3.91 eV to phonons, so the emission peaks at 0.32 eV. Of that relaxation, 0.32 eV is the correction for the cell's size, mostly for the ions' polarisation beyond it. The motion and its forces are only those within the cell. By the forces that set off that motion, the phonons' mean energy is 35 meV, and so the Huang–Rhys factor is 112. That makes the band 0.87 eV wide at half its height in the cold, and 1.13 eV at 300 K. The two states' parabolas cross 0.01 eV up, which is the classical barrier to capture without light. Any error in DD-RSH-CAM's gap passes into these energies. This capture is at the level (+2/+1), 2.01 eV above the valence-band top and 4.23 eV below the conduction-band bottom. That isn't among the levels above, since the state at a charge of +1 misses being stable by 0.31 eV where it comes nearest. In that state, with one unpaired electron and 88% of the atoms' spin on one O, it has 7 O at 2.24 to 2.81 Å, where La had 7 O at 2.36 to 2.73 Å.", "The 4f electrons of Gd are held in the core, so any band edge, level or trapping that they would bring is left out. Much of the conduction-band bottom lies on La, whose 4f levels r²SCAN misplaces, so the defect's levels are less sure than usual.", "In the study in r²SCAN, but for the move of the valence-band top to HSE06's, the last hole at a charge of +2 is bound hardly more deeply, if at all, than one that traps itself in the perfect crystal, which gains 0.55 eV with its self-interaction avoided. So it may belong or pass to the host, and that charge may not be stable. In our tests on oxides of Zn, Cd or main-group metals, DD-RSH-CAM's gap was usually wider than the measured one, in nine of them by 0.7 eV on average. So this gap may be too wide, and levels may lie nearer one edge or both than is given.", "At a charge of +2, some of the holes are in a bond between the host's own O atoms. In DD-RSH-CAM the lowest such bond that we found in the perfect crystal, calculated likewise, has its own level (+2/0) 1.58 eV above the valence-band top. To move two of the defect's holes into one far away would cost 0.23 eV at +2.", "This Gd has its usual valence at a charge of 0, so at −2 the last electrons may be trapped on the host's atoms beside it."]}, "run_times": ["HSE06 single point, with a search for lower states, in our DFT code, 2 runs (60 atoms): 206 to 315 s each on 8 vCPUs (AMD EPYC, Intel Xeon).", "HSE06 relaxation, with a search for lower states, in our DFT code, 7 runs (60 atoms): 194 to 2,901 s each on 8 vCPUs (AMD EPYC, Intel Xeon).", "HSE06 band edges of the host in our DFT code (5 atoms): 12 s on 16 vCPUs (AMD EPYC).", "HSE06 relaxation of the host's own cell in our DFT code (5 atoms): 23 s on 8 vCPUs (AMD EPYC).", "HSE06 band edges of the host in our DFT code (5 atoms): 26 s on 8 vCPUs (AMD EPYC).", "DD-RSH-CAM single point, with a search for lower states, in our DFT code, 2 runs (60 atoms): 382 to 1,518 s each on 8 vCPUs (AMD EPYC, Intel Xeon).", "DD-RSH-CAM relaxation, with a search for lower states, in our DFT code, 7 runs (60 atoms): 399 to 3,457 s each on 8 vCPUs (AMD EPYC, Intel Xeon).", "DD-RSH-CAM band edges of the host in our DFT code (5 atoms): 14 s on 16 vCPUs (AMD EPYC).", "DD-RSH-CAM relaxation of the host's own cell in our DFT code (5 atoms): 40 s on 8 vCPUs (Intel Xeon).", "DD-RSH-CAM band edges of the host in our DFT code (5 atoms): 98 s on 8 vCPUs (Intel Xeon).", "HSE06 single point of a reference in our DFT code, 2 runs (2 to 4 atoms): 27 to 67 s each on 8 vCPUs (AMD EPYC).", "r²SCAN single point, with a search for lower states, in our DFT code, 4 runs (60 atoms): 45 to 148 s each on 8 vCPUs (AMD EPYC, Intel Xeon).", "r²SCAN single point of a reference in our DFT code, 2 runs (2 to 4 atoms): 5 to 6 s each on 8 vCPUs (AMD EPYC)."]}